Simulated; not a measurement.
{"formula": "In3ThCl7", "space_group": "Cm", "property": "refractive index and optical absorption", "method": {"name": "r²SCAN+rVV10 by independent particles, moved to HSE06's gap, without excitons, local fields, phonons or spin–orbit coupling", "program": "dft", "known_error": "In our tests on 54 crystals with direct gaps over 1.2 eV, it missed the refractive index measured below the gap by 3% on average, while Abbe numbers were about a quarter too high, and absorption near the edge was often only half the measured."}, "notes": ["The onsets share the error of HSE06's gap. In our tests on 31 oxides and halides of Zn, Cd, Ga, In, Ge, Sn or Sb, HSE06's gap was nearly always narrower than the measured one, by 0.55 eV on average.", "The remaining notes are on the crystal's structure and ground state.", "The gap of a halide in r²SCAN+rVV10 is typically 25 to 35% too narrow, by our tests."], "caution": "The crystal's structure or ground state is in some doubt; see the notes after the results.", "structure": {"cell": {"a": 10.801, "b": 9.206, "c": 8.877, "beta": 129.11}, "sites": [["In", "2a", 0, 0, 0], ["In", "4b", 0.0067, 0.3031, 0.3899], ["Th", "2a", 0.4217, 0, 0.8337], ["Cl", "2a", 0.1017, 0, 0.4734], ["Cl", "2a", 0.2532, 0, -0.0395], ["Cl", "2a", 0.64, 0, 0.7791], ["Cl", "4b", 0.1196, 0.3185, 0.1489], ["Cl", "4b", 0.3626, 0.2751, 0.67]], "relaxed_in": "r²SCAN+rVV10", "starting_structure": "a calculated one from the Alexandria database"}, "values": {"refractive_index_at_long_wavelengths": 2.04, "electronic_permittivity": 4.17, "refractive_index_at_589_nm": 2.14, "refractive_index_at_589_nm_by_polarisation": {"nearly perpendicular to the ab plane": 2.08, "at 4° from a": 2.1, "along b": 2.24}, "birefringence_at_long_wavelengths": 0.106, "birefringence_at_589_nm": 0.154, "abbe_number": 14, "onset_of_direct_absorption_at_1_per_μm_eV": 3.63, "onset_above_band_gap_eV": 0.25, "onset_of_direct_absorption_at_10_per_μm_eV": 3.7, "direct_absorption_at_589_nm_per_μm": 0, "efficiency_of_an_ideal_solar_cell_0.5_μm_thick_by_direct_absorption_percent": 0.7}, "ground_state": {"method": "r²SCAN+rVV10", "program": "dft", "energy_above_hull_meV_per_atom": 50, "magnetic_order": "none"}, "notes_on_the_results": {"notes": ["Every transition is moved up by 0.56 eV, which makes the least direct gap 3.63 eV, as in HSE06. The band gap in HSE06 is 3.38 eV, and without phonons nothing is absorbed between the two.", "The transition across r²SCAN+rVV10's least direct gap, at Γ, is allowed: its Kane energy 2|p|²/m is 1.43 eV, as a mean over polarisations.", "Some polarisation reaches 1 per μm at 3.63 eV, and at 3.84 eV all of them do, a spread of 0.21 eV. The first polarisation lies along b and the last at 61° from c, 90° apart.", "Up to 11 eV, the mean ε₂, smoothed by 0.1 eV, has peaks of 4.0 at 4.4 eV and 5.6 at 6.7 eV.", "The remaining notes are on the crystal's structure and ground state.", "The crystal's relaxation moved far from the starting structure."]}, "run_times": {"this_property": ["HSE06 single point with band energies (11 atoms, 32 k-points, bands at 3 k-points): 33 s on 16 vCPUs (Intel Xeon).", "r²SCAN+rVV10 single point with independent-particle optics (11 atoms, 60 k-points, 122 bands, k·p interpolation between the k-points): 1.9 min on 4 vCPUs (Intel Xeon).", "r²SCAN+rVV10 single point with independent-particle optics (11 atoms, 60 k-points, 1 k-point for the optics, 38 empty bands): 80 s on 4 vCPUs (Intel Xeon).", "Together these used 22 vCPU-minutes."]}}